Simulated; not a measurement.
{"formula": "Ca2Ag2Au", "space_group": "C2/m", "property": "optical response and colour of a metal", "method": {"name": "r²SCAN", "program": "dft", "known_error": "In our tests on 21 metals, its reflectance near 633 nm missed the measured one by 4 percentage points in the median, but by 19 to 28 in copper, TiN and AuAl₂, and in an earlier test by 38 in VN."}, "notes": ["The spectrum is that of independent particles, without local fields or spin–orbit coupling. The free electrons' damping isn't calculated, but taken as 0.1 eV. The transitions between bands are smeared by 0.1 eV, and their lifetimes, which would smooth peaks and dips, are left out.", "A reflectance is a flat surface's at normal incidence, and the colour is that of its mirror reflection in daylight. They and ε are means over polarisations. The film is free-standing and has that mean ε, and the sunlight is AM1.5G. The sphere is far smaller than the wavelength, and a value for a range is a mean over photon energy.", "r²SCAN puts the filled d bands of Ag and Au too high, so any transitions from them begin too low, in a true metal by some tenths of an eV.", "The lowest plasmon is taken as the first energy at which ε₁ rises through zero with an ε₂ under 2, or under 5 if that zero is sharp. The strongest peak of energy loss can lie far higher. Over 8 eV ε₁ often grazes zero, so the plasmon can be many eV wide, and another zero could have counted. Its energy hasn't been tested against measurement."], "structure": {"cell": {"a": 10.727, "b": 4.2, "c": 11.587, "beta": 111.38}, "sites": [["Ca", "4i", -0.0003, 0, 0.3334], ["Ca", "4i", 0.1879, 0, 0.1165], ["Ag", "4i", 0.3552, 0, 0.4569], ["Ag", "4i", 0.4683, 0, 0.1066], ["Au", "4i", 0.2968, 0, 0.6836]], "relaxed_in": "r²SCAN", "starting_structure": "a calculated one from the Alexandria database"}, "values": {"unscreened_plasma_energy_of_free_electrons_eV": 3.89, "least_unscreened_plasma_energy_over_polarisations_eV": 3.78, "polarisation_of_plasmon_and_onset": "none, as they are those of the mean ε", "lowest_plasmon_eV": 8.97, "interband_onset_eV": null, "reflectance_percent": {"450 nm": 60, "550 nm": 62, "633 nm": 60, "650 nm": 60}, "permittivity_at_633_nm": {"ε1": -6.8, "ε2": 12}, "interband_ε2": {"0.5 eV": 71, "0.75 eV": 42, "1 eV": 31, "1.25 eV": 24, "1.5 eV": 16, "2 eV": 12, "3 eV": 4.8, "5 eV": 4.0}, "plasmonic_quality_−ε1/ε2_at_633_nm": 0.57, "colour_CIELAB": {"L*": 83, "a*": -2, "b*": 1, "C*": 3}, "sunlight_absorbed_by_an_opaque_piece_percent": 34, "daylight_through_a_10_nm_film_percent": 36, "width_of_hyperbolic_range_eV": 0.0, "absorption_of_a_small_sphere_in_water_um2_per_um3": {"400 to 700 nm": 32, "700 to 1350 nm": 6.2}, "mean_interband_ε2_from_800_to_2500_nm": 33}, "ground_state": {"method": "r²SCAN", "program": "dft", "energy_above_hull_meV_per_atom": 46, "magnetic_order": "none"}, "notes_on_the_results": {"notes": ["The free electrons' plasma energy is 3.89 eV (4.0 at 23° from c, 3.9 along b and 3.8 at 45° from a). The mean ε₁ first rises through zero at 4.06 eV, but with an ε₂ of 3.0 that is too damped to count as a plasmon. With such a loss a zero counts only if its width is under a fifth of its energy, and this one's width is 2.71 eV. The lowest zero that is sharp, or has little loss, is the plasmon at 8.97 eV.", "Up to 8 eV, the mean ε₂ of the transitions between bands has a local peak of 4.4 at 5.4 eV. It is already over 1 at 0.3 eV, the lowest energy that is looked at, so no onset is given. A clear window, in which it stays under 1 just above the plasmon, is looked for only where the plasmon lies under 5 eV.", "At 633 nm, by axis, ε is −13 + 11i at 53° from c, −5.6 + 12i along b and −2.0 + 14i at 32° from a. Depending on the polarisation, the reflectance runs from 51 to 73%, a contrast of 22 points.", "Between 0.5 and 5 eV, a small sphere of it in water absorbs with its most prominent peak at 3.43 eV, where its cross-section for each volume is 105 μm² per μm³ and ε is −2.3 + 2.9i for the polarisation that absorbs most. The sphere's plasmon needs ε₁ near −3.5 and a small ε₂.", "From 3.95 eV to 4.40 eV, ε₁ is negative for one polarisation and positive for another, and that is the widest of several such stretches. But to count as hyperbolic it has to be larger in size than ε₂ in both, and no such range is 0.05 eV wide. Within that stretch it comes nearest at 4.09 eV, where ε is −0.39 + 2.7i nearly perpendicular to the bc plane and 0.46 + 3.0i along b."]}, "run_times": {"this_property": ["r²SCAN single point with independent-particle optics (10 atoms, 240 k-points, 120-point k-mesh for the optics, 167 bands, k·p interpolation between the k-points): 3.5 min on 4 vCPUs (Intel Xeon)."]}}